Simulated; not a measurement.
{"step": "Co(iPr-dad)2* → Co(CH3CH(CH3)NCHCNCH(CH3)CH3)(iPr-dad)* + H*", "covered_by": "Cl*, 8 in the cell, or 5.4 a nm²", "abbreviations": {"iPr-dad": "1,4-diisopropyl-1,4-diazabutadiene, C8H16N2"}, "face": "CoSi₂(111)", "about": "Part of a network of reactions for the thermal atomic layer deposition of CoSi2 on itself. The slab was cut from the crystal at rev-vdW-DF2's lattice (a = 5.349 Å), and is 10.7 Å thick, with its lowest 50% of atoms held and Si outermost. In rev-vdW-DF2 it had the lowest surface energy of 18 endings of 9 low-index faces that aren't polar, each in its smallest cell, at chemical potentials midway between those of the film's equilibria with its two neighbouring solids. In rev-vdW-DF2's tests of this slab with Cl, CO and an adatom, a finer k-mesh than the energies' moved an energy of adsorption by up to 0.02 eV (1.6%), a wider cell (where the site was the same) by 0.01 eV (1.2%), and more held layers by 0.09 eV (7.5%), where the percentages are of those energies' mean size.", "method": "Plane-wave PAW DFT in our DFT code. rev-vdW-DF2 made the structures and vibrations, from starts that learned potentials proposed, and r²SCAN+rVV10, optB88-vdW and RPBE are single points on those structures. optB88-vdW is close kin to rev-vdW-DF2, so their agreement shows little. RPBE has no dispersion, so it binds large fragments too weakly, to the slab and to each other. A star marks what is adsorbed. Energies are electronic, with no zero-point energy unless they say so. PET-MAD ran with D3 dispersion. The slab is Co48Si96, with its lowest 72 atoms held, in a cell of 1.49 nm² by 32.5 Å, with a dipole correction. Its k-mesh is 2×2 shifted for structures and 3×3 shifted for energies, which are extrapolated from a Gaussian smearing of 0.2 eV. Each energy had a search for lower electronic states. rev-vdW-DF2's also tested for a magnet, and the other methods have spin only where it found one. In a bond or a structure the slab's atoms are marked (s) and the layer's (l), and z is from the slab's highest atom under the layer alone. Atoms count as bonded within 1.22 times the sum of their covalent radii plus 0.1 Å, and hollows of different stacking aren't told apart. Wavenumbers are with the slab held still, so by the reduced mass the stretch of a bond to one of its atoms is too low, by up to about half where that atom is much the lighter. The layer is held still too, so the stretch of a heavy atom's bond to one of its light atoms can be several times too low. The layer's copies are spectators, and whatever the equation names is added to them. Every structure has that same count, which stay whole on the slab but are arranged anew, and its energy is taken against the layer alone, as its own search arranged it, which needn't be the lowest way. What is added can squeeze the spectators into the rest of a small cell, which can cost more than on a wide face at this coverage. Only a metal atom that is added, bare or in a complex, may bond to spectators, and not if one of its ligands is their like. Any other bond to one counts as another species, and so as another step. Whether such a layer would form, or last at a process's temperature, isn't tested here. Each reactant and product is at its lowest found, in a cell of its own with the whole layer. But Co(iPr-dad)2* was sought by landing the free molecule, so a lower form may lie behind a barrier. A path may pass through such a form, and the values still count from the given one.", "the_layer_alone_in_rev-vdW-DF2": {"copies_by_their_bonds": {"Cl to 1 Co and 1 Si": 7, "Cl to 1 Si": 1}}, "search": "The learned potential PET-MAD began 18 scans and 40 guesses with the bonds half made, tried tops in 112 further arrangements of the spectators, and refined the lowest. DFT tried 3 of its lowest paths, and a lower one may exist. Moves between sites, of the spectators too, are taken to be faster than the step.", "known_errors": ["Against 15 barriers of small molecules on Ru, Rh, Ir and NiAl, derived from measurements (three are those of functionals that match molecular beams, one of them RPBE), the mean absolute error was 0.41 eV (46% of the mean size) in rev-vdW-DF2, 0.50 (55%) in r²SCAN+rVV10, 0.35 (39%) in optB88-vdW and 0.16 (18%) in RPBE. On average rev-vdW-DF2 put the 7 from the gas 0.56 eV (77%) too low, the 5 splittings on the surface 0.29 eV (31%) too low and the 3 recombinations 0.28 eV (22%) too high. In rev-vdW-DF2, 29 differences between them of over 0.2 eV (0.87 on average) were 58% off, and 86% had the right sign. So rev-vdW-DF2 missed our pass mark (0.2 eV and 25%, with differences under 50% off and 85% right in sign). RPBE met it. Trends between faces are barely tested. No measured case had a halogen, a precursor or a large ligand, or was on Mo or a silicide.", "In all 26 whole reactions that were checked against tabulated enthalpies (of metal halides, carbonyls and RuO₄), all four methods put the way from the gaseous precursor to the film too far uphill, by a mean 1.6 to 1.9 eV a molecule (47% to 57% of the mean size). Their spread doesn't show this error, and how it's shared among the steps is unknown.", "That check is of clean faces. Among spectators only two values were checked, water's binding among O on Ru and CO's barrier to burning among O on Rh (with 0.44 of a layer, against the measured 0.5), and the mean absolute error was 0.18 eV (20% of the mean size) in rev-vdW-DF2, 0.33 (37%) in r²SCAN+rVV10, 0.18 (21%) in optB88-vdW and 0.27 (30%) in RPBE. These are too few for a pass.", "A lower arrangement may exist. A fragment that is no step's reactant has seldom had such a start.", "Of 161 random states and tops on covered faces, a search twice as long from another seed found one lower by over 0.1 eV for 29 (18%), by 1.12 eV at most, and only a higher one for 25. It found one for 1 of the 2 that had none.", "In 14 random cases with no spin in the narrower cells, VASP's r²SCAN+rVV10 gave the saddles' heights over their two ends within 0.008 eV of this program's on average (1.0% of their mean size), and 0.04 eV at worst."], "outcome": "The top is a saddle that was converged on DFT's forces, with a negative curvature along its mode. DFT relaxations from its two sides gave the structures before and after it. Those could stop at 0.05 eV/Å, so either may be a shelf and no true minimum.", "top_above_the_reactants_eV": {"covered": {"rev-vdW-DF2": 1.02, "r²SCAN+rVV10": 0.77, "optB88-vdW": 1.24, "RPBE": 1.08, "range": "0.47 eV, 46% of their mean size (0.47 eV without RPBE)"}, "clean": {"rev-vdW-DF2": 0.79, "r²SCAN+rVV10": 0.85, "optB88-vdW": 0.92, "RPBE": 0.95}}, "top_above_the_free_molecule_eV": {"covered": {"rev-vdW-DF2": -1.05, "r²SCAN+rVV10": -0.7, "optB88-vdW": -1.43, "RPBE": 1.21, "range": "2.64 eV, 241% of their mean size (0.73 eV without RPBE)", "signs": "differ, but only by RPBE's"}, "clean": {"rev-vdW-DF2": -0.71, "r²SCAN+rVV10": -0.59, "optB88-vdW": -0.78, "RPBE": 1.35}}, "rise_of_the_top_from_the_clean_face_eV": {"rev-vdW-DF2": -0.35, "r²SCAN+rVV10": -0.11, "optB88-vdW": -0.65, "RPBE": -0.14, "range": "0.54 eV, 173% of their mean size (0.54 eV without RPBE)", "signs": "agree"}, "rates": {"about": "By transition-state theory, at kT/h over the highest in free energy of the top and the two sides, with no tunnelling, diffusion or count of equivalent paths. Where two fragments meet, a constant is per site, and is to be multiplied by both coverages. The adsorbate's atoms vibrate harmonically on a rigid slab, with imaginary modes and those under 50 cm⁻¹ raised to that, which understates the entropy of what is loosely bound. They leave out the layer's own vibrations and the entropy of its arrangements. The products apart have no energy here, so no rise to them is counted.", "°C": [200, 300, 400], "forward": {"rev-vdW-DF2_zero_point_change_to_the_top_eV": -0.21, "rev-vdW-DF2_prefactor_over_the_top_at_300_°C_per_s": "1.4e+13", "log10_rate_constant_per_s": {"rev-vdW-DF2": [4.5, 6.1, 7.2], "r²SCAN+rVV10": [7.1, 8.2, 9.0], "optB88-vdW": [2.1, 4.1, 5.5], "RPBE": [3.8, 5.5, 6.7], "range": [5.0, 4.1, 3.5], "range_without_RPBE": [5.0, 4.1, 3.5]}}, "from_the_gas": {"about": "Of an ideal gas that is trapped at every collision, and then either leaves or takes this step, on 15 sites a nm². It assumes a free way to where the path begins, which may be a ready hole in the layer, so the real chance may be orders of magnitude lower.", "collisions_per_site_and_s_at_10_Pa": [4400.0, 4000.0, 3700.0], "log10_chance_per_collision_if_the_way_in_is_free": {"rev-vdW-DF2": [0.0, 0.0, -0.2], "r²SCAN+rVV10": [-0.3, -1.4, -2.3], "optB88-vdW": [0.0, 0.0, 0.0], "RPBE": [-20.5, -18.2, -16.6], "range": [20.5, 18.2, 16.6], "range_without_RPBE": [0.3, 1.4, 2.3]}}}, "in_rev-vdW-DF2": {"apart": {"Co(iPr-dad)2*": "no bond to the slab; Co to a spectator's Cl"}, "along_the_path": {"before": {"eV_against_the_top_on_the_structures_mesh": -0.7, "parting_C39–H40_Å": 1.1, "bonded": "C to 1 Si"}, "top": {"eV_against_the_top_on_the_structures_mesh": 0.0, "parting_C39–H40_Å": 1.47, "bonded": "C to 1 Si; H to 1 Co"}, "after": {"eV_against_the_top_on_the_structures_mesh": -0.65, "parting_C39–H40_Å": 2.82, "bonded": "C to 1 Si; H to 1 Co and 1 Si"}}, "at_the_top": {"bonds_to_the_slab_Å": {"C39–Si(s)": [1.96], "H40–Co(s)": [1.72]}, "own_bonds_Å": {"C2–C6": 1.53, "C6–C8": 1.53, "Co1–N12": 1.85, "C6–N12": 1.48, "N12–C13": 1.34, "C13–C15": 1.4, "Co1–N17": 1.83, "C15–N17": 1.34, "N17–C18": 1.48, "C18–C20": 1.53, "C18–C24": 1.53, "C28–C32": 1.52, "C32–C34": 1.53, "Co1–N38": 1.86, "C32–N38": 1.46, "N38–C39": 1.36, "C39–C41": 1.46, "Co1–N43": 1.91, "C41–N43": 1.3, "N43–C44": 1.49, "C44–C46": 1.53, "C44–C50": 1.52}, "bader_charge_e": -0.09, "bader_charges_e": {"Co1": 1.0, "C2": 0.02, "C6": 0.34, "C8": 0.03, "N12": -1.05, "C13": 0.46, "C15": 0.44, "N17": -1.02, "C18": 0.34, "C20": 0.02, "C24": 0.03, "C28": 0.01, "C32": 0.35, "C34": 0.02, "N38": -1.02, "C39": -0.12, "C41": 0.6, "N43": -1.1, "C44": 0.32, "C46": 0.02, "C50": 0.02}, "work_function_eV": {"the_layer_alone": 5.09, "with_it": 3.97}, "moment_of_the_cell_μB": 0.17, "wavenumbers_cm-1": "887i 36 37 44 53 65 68 77 80 86 89 96 111 116 119 135 141 157 165 184 204 217 221 225 231 237 244 249 256 259 268 287 301 307 312 335 361 396 408 413 429 446 460 484 490 505 520 528 560 585 604 634 682 695 725 736 819 823 835 848 852 879 904 905 906 907 910 923 924 926 932 941 952 1020 1039 1063 1078 1095 1097 1101 1103 1112 1122 1126 1136 1150 1154 1158 1168 1208 1250 1269 1278 1294 1297 1302 1310 1325 1330 1336 1344 1345 1348 1357 1360 1365 1367 1369 1384 1420 1425 1427 1428 1431 1433 1434 1435 1438 1443 1444 1445 1452 1454 1456 1459 1462 1463 1528 2875 2888 2935 2941 2942 2946 2947 2948 2950 2956 2956 2988 3002 3008 3009 3011 3015 3016 3019 3020 3022 3027 3027 3028 3031 3032 3035 3041 3043 3082 3101", "to_the_nearest_spectators_Å": ["H35–Cl(l) 2.74", "H31–Cl(l) 2.83", "H10–Cl(l) 2.86"], "structure_Å": "Co1 0.00 0.00 4.43; C2 -0.46 4.11 5.09; H3 -0.11 4.98 4.51; H4 -0.37 4.36 6.16; H5 -1.53 3.96 4.86; C6 0.39 2.90 4.71; H7 0.33 2.76 3.62; C8 1.85 3.12 5.11; H9 1.93 3.29 6.19; H10 2.26 4.00 4.58; H11 2.47 2.25 4.85; N12 -0.09 1.63 5.31; C13 -0.31 1.54 6.62; H14 -0.36 2.42 7.27; C15 -0.41 0.23 7.07; H16 -0.72 -0.06 8.08; N17 -0.13 -0.68 6.13; C18 -0.36 -2.11 6.41; H19 -0.08 -2.64 5.49; C20 0.55 -2.59 7.55; H21 1.60 -2.34 7.36; H22 0.47 -3.68 7.66; H23 0.26 -2.14 8.51; C24 -1.83 -2.42 6.70; H25 -1.97 -3.50 6.83; H26 -2.17 -1.92 7.62; H27 -2.47 -2.09 5.87; C28 -2.60 1.94 3.17; H29 -2.33 2.11 4.22; H30 -1.95 2.55 2.53; H31 -3.64 2.27 3.02; C32 -2.49 0.46 2.85; H33 -2.83 0.28 1.82; C34 -3.39 -0.35 3.80; H35 -3.25 -1.43 3.64; H36 -3.14 -0.11 4.84; H37 -4.45 -0.10 3.62; N38 -1.12 -0.04 2.94; C39 -0.51 -0.59 1.85; H40 -1.31 -1.54 1.06; C41 0.66 -1.37 2.25; H42 1.22 -1.95 1.51; N43 1.04 -1.30 3.49; C44 2.37 -1.91 3.80; H45 2.93 -1.90 2.84; C46 2.26 -3.36 4.25; H47 3.28 -3.80 4.26; H48 1.65 -3.95 3.55; H49 1.85 -3.45 5.26; C50 3.14 -1.04 4.78; H51 2.61 -0.95 5.74; H52 4.13 -1.48 4.96; H53 3.29 -0.02 4.38; Si(s) -0.41 0.08 0.01; Co(s) -1.54 -1.91 -0.60; Cl(l) -4.41 -2.92 1.64; Cl(l) -4.32 4.64 1.64; Cl(l) 2.77 5.19 2.03"}}, "notes": ["In RPBE the reactant lies above the free molecule at this structure, so barriers and rates from that state mean little there."], "doubts": ["The barrier to getting through the layer from the gas has no estimate here, and may be what limits this step."], "run_times": ["a search for a fragment's layers with the learned potential PET-MAD (168 atoms): 7,749 s on 16 vCPUs (AMD EPYC).", "anneals by molecular dynamics, and relaxations with a learned potential, and not DFT (152 atoms): 114 s on one shared H100.", "relaxations with a learned potential, and not DFT (152 atoms): 2 s on one shared H100.", "rev-vdW-DF2 relaxation of a slab in our DFT code, 4 runs (152 atoms): 108 to 217 s each on 16 vCPUs (AMD EPYC, Intel Xeon).", "rev-vdW-DF2 single point on a slab in our DFT code, with a search for lower electronic states, 3 runs (152 atoms): 64 to 1,199 s each on 16 vCPUs (AMD EPYC, Intel Xeon).", "a search for a fragment's poses with the learned potential PET-MAD (197 atoms): 2,518 s on 16 vCPUs (AMD EPYC).", "a search for a step's saddles with the learned potential PET-MAD, 2 runs (197 to 205 atoms): 3,200 to 4,797 s each on 16 vCPUs (AMD EPYC).", "a search for a fragment's poses among spectators with the learned potential PET-MAD (205 atoms): 1,116 s on 16 vCPUs (Intel Xeon).", "rev-vdW-DF2 search for a saddle and its ends in our DFT code, with the learned potential PET-MAD choosing the steps (205 atoms): 25,928 s on 16 vCPUs (Intel Xeon).", "r²SCAN+rVV10 single point on a slab in our DFT code, with a search for lower electronic states (152 atoms): 418 s on 16 vCPUs (AMD EPYC).", "optB88-vdW single point on a slab in our DFT code, with a search for lower electronic states (152 atoms): 128 s on 16 vCPUs (AMD EPYC).", "RPBE single point on a slab in our DFT code, with a search for lower electronic states (152 atoms): 98 s on 16 vCPUs (AMD EPYC).", "rev-vdW-DF2 single point on a slab in our DFT code, with a search for lower electronic states (205 atoms): 940 s on 32 vCPUs (Intel Xeon).", "r²SCAN+rVV10 single point on a slab in our DFT code, with a search for lower electronic states (205 atoms): 1,615 s on 32 vCPUs (Intel Xeon).", "optB88-vdW single point on a slab in our DFT code, with a search for lower electronic states (205 atoms): 838 s on 32 vCPUs (Intel Xeon).", "RPBE single point on a slab in our DFT code, with a search for lower electronic states (205 atoms): 568 s on 32 vCPUs (AMD EPYC).", "rev-vdW-DF2 force constants of an adsorbate by finite differences in our DFT code, 9 runs (205 atoms): 2,056 to 4,975 s each on 16 vCPUs (AMD EPYC, Intel Xeon)."]}